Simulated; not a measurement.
{"formula": "Cs3LaSm2S6", "space_group": "C2/m", "property": "refractive index and optical absorption", "method": {"name": "r²SCAN+rVV10 by independent particles, moved to HSE06's gap, without excitons, local fields, phonons or spin–orbit coupling", "program": "our DFT code", "known_error": "We have no test with 4f electrons held in the core, and in our tests on 54 other crystals with direct gaps over 1.2 eV, it missed the refractive index measured below the gap by 3% on average."}, "notes": ["The 4f electrons of Sm are held in the core, so every transition from or to them is missing, and the real crystal can absorb light below these onsets. r²SCAN+rVV10 misplaces the f levels of La, so the transitions from or to them are unreliable.", "The onsets share the error of HSE06's gap. In our tests on six semiconductors with 4f electrons in the core, HSE06's gap was narrower than the measured one, mostly an edge of absorption, by 0.35 eV on average and by up to 0.6.", "Coordinates of k are in the reciprocal axes of the conventional cell.", "The remaining notes are on the crystal's structure and ground state.", "Sm is calculated as trivalent, with its 4f electrons held in the core, so their moment and levels are left out. Its PAW file is pslibrary's, regenerated with an added f projector that was set by agreement with VASP.", "Sm's empty 4f level may really lie below the conduction band, and narrow the gap.", "The gap in r²SCAN+rVV10 is usually too narrow, unless a real 4f level lies inside it."], "structure": {"cell": {"a": 7.276, "b": 12.602, "c": 8.398, "beta": 106.78}, "sites": [["Cs", "2a", 0, 0, 0], ["Cs", "4g", 0, 0.3344, 0], ["La", "2d", 0, 0.5, 0.5], ["Sm", "4h", 0, 0.1667, 0.5], ["S", "4i", 0.2214, 0, 0.6869], ["S", "8j", 0.233, 0.3295, 0.6875]], "relaxed_in": "r²SCAN+rVV10", "starting_structure": "a calculated one from the Alexandria database"}, "values": {"refractive_index_at_long_wavelengths": 2.17, "electronic_permittivity": 4.69, "refractive_index_at_589_nm": 2.27, "refractive_index_at_589_nm_by_polarisation": {"perpendicular to the ab plane": 2.21, "along b": 2.3, "along a": 2.3}, "birefringence_at_long_wavelengths": 0.072, "birefringence_at_589_nm": 0.091, "abbe_number": 14, "onset_of_direct_absorption_at_1_per_μm_eV": 3.46, "onset_above_band_gap_eV": 0.35, "onset_of_direct_absorption_at_10_per_μm_eV": 3.64, "direct_absorption_at_589_nm_per_μm": 0, "efficiency_of_an_ideal_solar_cell_0.5_μm_thick_by_direct_absorption_percent": 1.3}, "ground_state": {"method": "r²SCAN+rVV10", "program": "our DFT code", "energy_above_hull_meV_per_atom": 5, "magnetic_order_without_4f_moments": "none"}, "notes_on_the_results": {"notes": ["Every transition is moved up by 0.61 eV, which makes the least direct gap 3.33 eV, as in HSE06. The band gap in HSE06 is 3.11 eV, and without phonons nothing is absorbed between the two.", "The transition across r²SCAN+rVV10's least direct gap, at a point near k = (0.5, 0.39, −0.5), is forbidden or nearly so: its Kane energy 2|p|²/m is under 0.01 eV. The first transition at that point whose mean Kane energy is 1 eV or more lies 0.18 eV higher.", "The polarisations' onsets lie close together: their spread, from where one reaches 1 per μm to where all do, is 0.02 eV.", "Up to 10 eV, the mean ε₂, smoothed by 0.1 eV, has peaks of 4.8 at 4.5 eV and 8.8 at 7.6 eV.", "Sunlight (AM1.5G) offers 1.3 mA/cm² above the band gap of 3.11 eV, of which a film 500 nm thick on a mirror, with no reflection at its front, absorbs 0.5 by direct transitions. With only the radiative loss of a perfect absorber with that gap, a film's efficiency would be 1.3%."]}, "run_times": {"this_property": ["Our DFT code, HSE06 single point with band energies (12 atoms, 30 k-points, bands at 7 k-points): 5.8 min on 16 vCPUs (Intel Xeon).", "Our DFT code, r²SCAN+rVV10 single point with independent-particle optics (12 atoms, 48 k-points, 135 bands, k·p interpolation between the k-points): 1.9 min on 4 vCPUs (Intel Xeon).", "Our DFT code, r²SCAN+rVV10 single point with independent-particle optics (12 atoms, 48 k-points, 1 k-point for the optics, 50 empty bands): 47 s on 4 vCPUs (Intel Xeon).", "Together these used 1.7 vCPU-hours."]}}